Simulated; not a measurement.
{"formula": "Co2(SO4)3", "space_group": "R-3c", "property": "band gap", "method": {"name": "HSE06, without phonons or spin–orbit coupling", "program": "dft", "known_error": "In our tests on 44 magnetic insulators of 3d metals, HSE06 missed the measured gap, mostly an edge of absorption, by 0.7 eV on average, and was usually too wide."}, "notes": ["HSE06's band edges were sought on its k-mesh, at points where the ground state's bands lie at or near their edges, and where its own levels pointed to a narrower gap. So a place that symmetry doesn't fix is usually taken from those bands, and is only rough.", "Coordinates of k are in the reciprocal axes of the conventional cell.", "The remaining notes are on the crystal's structure and ground state.", "r²SCAN+U can choose the wrong magnetic order, or give one to a crystal that really has none."], "structure": {"cell": {"a": 8.523, "c": 20.831}, "sites": [["Co", "12c", 0, 0, 0.1412], ["S", "18e", 0.2925, 0, 0.25], ["O", "36f", 0.009, 0.201, 0.1914], ["O", "36f", 0.0226, 0.193, 0.9167]], "relaxed_in": "r²SCAN+U (U = 2.3 eV on Co)", "starting_structure": "a calculated one from the Alexandria database"}, "values": {"band_gap_eV": 2.16, "gap_type": "direct", "valence_top_at": "near k = (0, 0, 0.4)", "conduction_bottom_at": "near k = (0, 0, 0.4)", "least_direct_gap_eV": 2.16, "sizes_of_the_largest_moments_within_atomic_spheres_μB": {"Co": 3.18}}, "ground_state": {"method": "r²SCAN+U", "program": "dft", "energy_above_hull_meV_per_atom": 42, "band_gap_eV": 0.99, "magnetic_order": "antiferromagnetic", "kind_of_order_is_decided_in_this_method": false}, "notes_on_the_results": {"notes": ["The valence bands are as high at Γ, to within 0.01 eV.", "The remaining notes are on the crystal's structure and ground state.", "Another structure of this formula, one built by analogy with a form of Fe₂S₃O₁₂, in space group P-1, lies 13 meV per atom below the crystal."]}, "run_times": {"this_property": ["HSE06 single point with band energies (34 atoms, 16 k-points, bands at 4 k-points, spin-polarised): 2.0 min on 16 vCPUs (AMD EPYC)."]}}